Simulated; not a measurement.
{"material": "amorphous B₀.₆Ga₀.₄O₁.₅ on monolayer MoS₂", "family": "amorphous insulators on monolayer channels", "design": {"channel": "MoS2", "host": "B", "guest": "Ga", "share": 0.4, "nitrogen": 0}, "what": "one cell of amorphous B₀.₆Ga₀.₄O₁.₅", "formula": "Ga20B30O75", "method": "Quenched from the melt with the learned potential PET-MAD, which also gave the vibrations, and relaxed with its cell in r²SCAN (our DFT code). The gap with vibrations is from one snapshot, so its difference from the gap at rest is noisy. A gap is at Γ. It passes over one filled level for every 20 anions, and up to as many empty ones that are spread over fewer than ten atoms. The optical permittivity is from r²SCAN in VASP.", "check_against_measurements": {"summary": "This method failed its check, against 20 barriers for holes by photoemission on MoS₂ and WS₂ of one or more layers. A change of insulator was 1.31 eV off (root mean square), where 0.5 was allowed and predicting no change gives 1.28. The values were 1.0 eV off, and the worst, one each of TiO₂ and ZnO, 2.5 eV. Three changes of channel on silica were 0.95 eV off, against 0.57. Six conduction edges by internal photoemission were from 0.4 eV too low to 1.4 eV too high. These figures are from before hydrogen was tethered to the anions in the melt. The channel's gap, which the barrier for electrons subtracts, is unchecked, as are the density, the permittivity and the bonds.", "properties": {}}, "caveats": ["By our own rule, a cell is partly crystallised if its cations' strongest Bragg peak is over half a perfect crystal's. Glassy ones have 0.15 to 0.4 of it, and some lie between.", "The hybrid's gaps of these glasses can miss those of real films by about 2 eV either way. Silica's is 9.9 eV against a measured 8.9 (Afanas'ev and Stesmans, 2000)."], "quench_ps": 14.4, "partly_crystallised": false, "density_g_cm3": 2.761, "optical_permittivity_zz": 2.321, "gap_ev": {"r2scan": 4.39, "hse06": 5.627, "dielectric_dependent_pbe0": 8.293, "dielectric_dependent_pbe0_with_vibrations": 7.806}, "cations": {"B": {"anions_around": 3.033, "median_bond_angstrom": 1.375}, "Ga": {"anions_around": 4.15, "median_bond_angstrom": 1.846}}, "largest_force_left_ev_angstrom": 0.024, "structure_from_learned_potential": {"lattice_angstrom": [[12.32, 0.0, 0.0], [0.0, 12.32, 0.0], [0.0, 0.0, 12.32]], "sites_fractional": [["O", 0.3139, 0.4723, 0.451], ["O", 0.0007, 0.3273, 0.2932], ["Ga", 0.1528, 0.4315, 0.7495], ["O", 0.4343, 0.251, 0.9482], ["B", 0.1012, 0.816, 0.255], ["O", 0.7965, 0.31, 0.1455], ["O", 0.0165, 0.2594, 0.0302], ["B", 0.1241, 0.2574, 0.0111], ["B", 0.9348, 0.9981, 0.5131], ["O", 0.271, 0.339, 0.7912], ["O", 0.0847, 0.2623, 0.457], ["O", 0.0428, 0.6414, 0.9406], ["Ga", 0.7843, 0.062, 0.3821], ["B", 0.2789, 0.6387, 0.7987], ["O", 0.8068, 0.6892, 0.9393], ["B", 0.8046, 0.9398, 0.8587], ["O", 0.7239, 0.7563, 0.6145], ["Ga", 0.7364, 0.6973, 0.0624], ["O", 0.6916, 0.6397, 0.2928], ["B", 0.3244, 0.097, 0.5331], ["O", 0.88, 0.58, 0.5832], ["O", 0.898, 0.5396, 0.7724], ["O", 0.2254, 0.6058, 0.0847], ["B", 0.2057, 0.6832, 0.1436], ["O", 0.1916, 0.3448, 0.0168], ["O", 0.8978, 0.4587, 0.9878], ["B", 0.9574, 0.8336, 0.7511], ["O", 0.5731, 0.1281, 0.8944], ["O", 0.8198, 0.1587, 0.2645], ["O", 0.1997, 0.4018, 0.5961], ["O", 0.5331, 0.8699, 0.426], ["B", 0.8483, 0.3307, 0.6154], ["B", 0.1338, 0.0633, 0.9443], ["O", 0.6855, 0.2818, 0.3053], ["O", 0.9252, 0.4965, 0.2419], ["O", 0.0062, 0.763, 0.2472], ["B", 0.76, 0.3154, 0.7895], ["Ga", 0.8614, 0.7574, 0.5586], ["O", 0.1149, 0.9127, 0.3056], ["O", 0.4644, 0.2015, 0.7593], ["B", 0.3784, 0.9007, 0.7344], ["O", 0.7327, 0.5547, 0.1272], ["Ga", 0.1739, 0.8624, 0.8556], ["Ga", 0.8482, 0.4456, 0.1282], ["O", 0.6933, 0.9249, 0.842], ["O", 0.9663, 0.0207, 0.0935], ["Ga", 0.9392, 0.3271, 0.9268], ["O", 0.0327, 0.8559, 0.8243], ["Ga", 0.1252, 0.1436, 0.5484], ["O", 0.9608, 0.759, 0.6721], ["B", 0.6117, 0.3645, 0.3122], ["O", 0.0426, 0.3302, 0.8032], ["B", 0.1392, 0.6318, 0.8984], ["B", 0.669, 0.8237, 0.1836], ["O", 0.54, 0.5089, 0.838], ["O", 0.4266, 0.0666, 0.5384], ["O", 0.3936, 0.3839, 0.5958], ["O", 0.6837, 0.3851, 0.8304], ["O", 0.2628, 0.6548, 0.6893], ["O", 0.0859, 0.1772, 0.6901], ["O", 0.0495, 0.1418, 0.3103], ["B", 0.7618, 0.6381, 0.3785], ["B", 0.8277, 0.5069, 0.5159], ["O", 0.4166, 0.8548, 0.6368], ["O", 0.2068, 0.8065, 0.4971], ["O", 0.6142, 0.772, 0.1033], ["B", 0.9477, 0.0227, 0.9861], ["Ga", 0.0659, 0.4079, 0.521], ["O", 0.2659, 0.883, 0.7375], ["O", 0.1791, 0.1639, 0.9726], ["O", 0.238, 0.0561, 0.4722], ["Ga", 0.278, 0.7785, 0.6159], ["Ga", 0.4627, 0.4512, 0.4559], ["O", 0.4356, 0.9491, 0.811], ["B", 0.5606, 0.5545, 0.6199], ["B", 0.9837, 0.4373, 0.3135], ["B", 0.044, 0.243, 0.3505], ["O", 0.6492, 0.0172, 0.4068], ["O", 0.0251, 0.0597, 0.9161], ["O", 0.8327, 0.263, 0.8521], ["O", 0.7676, 0.5425, 0.4325], ["Ga", 0.5683, 0.0149, 0.8044], ["O", 0.0484, 0.0098, 0.5265], ["O", 0.7819, 0.7993, 0.1769], ["B", 0.4698, 0.5806, 0.788], ["Ga", 0.1562, 0.9301, 0.4437], ["O", 0.7642, 0.3018, 0.6773], ["B", 0.6801, 0.5496, 0.2275], ["Ga", 0.9489, 0.076, 0.2247], ["O", 0.5224, 0.3497, 0.3728], ["O", 0.1996, 0.9767, 0.9419], ["O", 0.0419, 0.4997, 0.6494], ["Ga", 0.3588, 0.27, 0.6889], ["O", 0.6103, 0.9766, 0.659], ["O", 0.6366, 0.4885, 0.6716], ["O", 0.9555, 0.3024, 0.6321], ["O", 0.6263, 0.4596, 0.2543], ["O", 0.5497, 0.5529, 0.5112], ["O", 0.2814, 0.1822, 0.5943], ["O", 0.0204, 0.4846, 0.4071], ["O", 0.3802, 0.6134, 0.8418], ["B", 0.6218, 0.4613, 0.7789], ["B", 0.7685, 0.2552, 0.2352], ["B", 0.9429, 0.5447, 0.6753], ["O", 0.8485, 0.9852, 0.9459], ["Ga", 0.9084, 0.5902, 0.9106], ["O", 0.1924, 0.7693, 0.2037], ["O", 0.4899, 0.6134, 0.6834], ["O", 0.8753, 0.0906, 0.496], ["O", 0.8261, 0.7263, 0.404], ["O", 0.8901, 0.8983, 0.5114], ["O", 0.6312, 0.8924, 0.2597], ["O", 0.8355, 0.3972, 0.5274], ["B", 0.4897, 0.1966, 0.8687], ["B", 0.6043, 0.9245, 0.3629], ["O", 0.8762, 0.9679, 0.3033], ["O", 0.2149, 0.7164, 0.8786], ["B", 0.2991, 0.4228, 0.5465], ["Ga", 0.3007, 0.2981, 0.9331], ["B", 0.0234, 0.2608, 0.714], ["Ga", 0.7111, 0.8717, 0.6947], ["Ga", 0.8797, 0.8211, 0.2891], ["Ga", 0.5092, 0.9454, 0.5488], ["O", 0.857, 0.8978, 0.7642], ["O", 0.1891, 0.5473, 0.8384]]}, "structure_after_r2scan": {"lattice_angstrom": [[12.34, -0.096, -0.323], [-0.096, 11.725, -0.051], [-0.323, -0.051, 12.142]], "sites_fractional": [["O", 0.3433, 0.4951, 0.4564], ["O", 0.9759, 0.3391, 0.2971], ["Ga", 0.1563, 0.4291, 0.7558], ["O", 0.4556, 0.2487, 0.9448], ["B", 0.0717, 0.8073, 0.249], ["O", 0.7893, 0.31, 0.1342], ["O", 0.0484, 0.2843, 0.0502], ["B", 0.1522, 0.2787, 0.0243], ["B", 0.9095, 0.0146, 0.5186], ["O", 0.2778, 0.3387, 0.7928], ["O", 0.074, 0.2811, 0.4618], ["O", 0.0372, 0.6807, 0.908], ["Ga", 0.7654, 0.0686, 0.3657], ["B", 0.2778, 0.6374, 0.8147], ["O", 0.7896, 0.6839, 0.9231], ["B", 0.8448, 0.93, 0.8376], ["O", 0.7202, 0.7525, 0.6154], ["Ga", 0.709, 0.6897, 0.0362], ["O", 0.6823, 0.6204, 0.2881], ["B", 0.3108, 0.1031, 0.5189], ["O", 0.8688, 0.5529, 0.5839], ["O", 0.9059, 0.5212, 0.7758], ["O", 0.1676, 0.6124, 0.0461], ["B", 0.1645, 0.6829, 0.123], ["O", 0.2304, 0.3618, 0.0304], ["O", 0.9143, 0.4757, 0.9976], ["B", 0.9955, 0.8228, 0.7225], ["O", 0.6037, 0.1435, 0.877], ["O", 0.8127, 0.1424, 0.2398], ["O", 0.2183, 0.4336, 0.5931], ["O", 0.5117, 0.8666, 0.4025], ["B", 0.8164, 0.3004, 0.6511], ["B", 0.1454, 0.072, 0.9538], ["O", 0.6915, 0.2695, 0.3015], ["O", 0.9018, 0.5152, 0.2436], ["O", 0.9784, 0.7508, 0.2279], ["B", 0.7555, 0.3104, 0.8322], ["Ga", 0.8511, 0.7255, 0.5655], ["O", 0.0871, 0.9045, 0.3079], ["O", 0.4589, 0.1831, 0.7549], ["B", 0.4172, 0.8952, 0.733], ["O", 0.7083, 0.5471, 0.11], ["Ga", 0.1976, 0.8726, 0.8491], ["Ga", 0.8356, 0.4537, 0.119], ["O", 0.7473, 0.9593, 0.7828], ["O", 0.9796, 0.002, 0.1043], ["Ga", 0.9558, 0.3345, 0.9416], ["O", 0.0948, 0.8711, 0.739], ["Ga", 0.1152, 0.1514, 0.5461], ["O", 0.9785, 0.7384, 0.6441], ["B", 0.6164, 0.3543, 0.3143], ["O", 0.0445, 0.3297, 0.8156], ["B", 0.1414, 0.6427, 0.9193], ["B", 0.6408, 0.8194, 0.1598], ["O", 0.5522, 0.5247, 0.8767], ["O", 0.4116, 0.0719, 0.512], ["O", 0.4093, 0.3953, 0.6075], ["O", 0.6963, 0.3962, 0.8774], ["O", 0.2644, 0.6551, 0.702], ["O", 0.0958, 0.1937, 0.6877], ["O", 0.0367, 0.1476, 0.3192], ["B", 0.7549, 0.6104, 0.3756], ["B", 0.806, 0.4719, 0.524], ["O", 0.4263, 0.8526, 0.6248], ["O", 0.1976, 0.8022, 0.5044], ["O", 0.5885, 0.7663, 0.0721], ["B", 0.96, 0.012, 0.9947], ["Ga", 0.0902, 0.4374, 0.5088], ["O", 0.307, 0.8901, 0.7518], ["O", 0.196, 0.1784, 0.9751], ["O", 0.215, 0.056, 0.4694], ["Ga", 0.2768, 0.7845, 0.6273], ["Ga", 0.4897, 0.4592, 0.4765], ["O", 0.4946, 0.9315, 0.8044], ["B", 0.5781, 0.5699, 0.6559], ["B", 0.969, 0.4567, 0.313], ["B", 0.0265, 0.2547, 0.355], ["O", 0.6317, 0.0187, 0.3844], ["O", 0.0351, 0.0663, 0.9318], ["O", 0.8373, 0.259, 0.8889], ["O", 0.7592, 0.5067, 0.4266], ["Ga", 0.6061, 0.0292, 0.7772], ["O", 0.024, 0.0146, 0.5226], ["O", 0.7534, 0.7931, 0.1638], ["B", 0.4746, 0.5862, 0.8161], ["Ga", 0.1314, 0.9231, 0.4515], ["O", 0.7343, 0.2868, 0.7194], ["B", 0.6619, 0.534, 0.2116], ["Ga", 0.9463, 0.0556, 0.2346], ["O", 0.5498, 0.3505, 0.3977], ["O", 0.2096, 0.9814, 0.9522], ["O", 0.0369, 0.4741, 0.6471], ["Ga", 0.3612, 0.2715, 0.6869], ["O", 0.6143, 0.9986, 0.6224], ["O", 0.655, 0.508, 0.717], ["O", 0.9162, 0.2559, 0.6727], ["O", 0.6092, 0.4374, 0.2333], ["O", 0.5763, 0.5638, 0.5444], ["O", 0.2773, 0.1958, 0.58], ["O", 0.0263, 0.5121, 0.3977], ["O", 0.3792, 0.6033, 0.8615], ["B", 0.6363, 0.4772, 0.823], ["B", 0.7651, 0.2476, 0.2205], ["B", 0.9398, 0.5212, 0.6758], ["O", 0.8673, 0.9679, 0.9422], ["Ga", 0.9093, 0.6043, 0.9043], ["O", 0.1651, 0.7585, 0.1992], ["O", 0.4962, 0.6207, 0.7112], ["O", 0.8555, 0.1092, 0.4843], ["O", 0.8201, 0.7051, 0.4051], ["O", 0.8543, 0.9186, 0.5513], ["O", 0.5987, 0.8894, 0.2331], ["O", 0.8003, 0.3626, 0.555], ["B", 0.5052, 0.1943, 0.8613], ["B", 0.5807, 0.9228, 0.3388], ["O", 0.8644, 0.9524, 0.3177], ["O", 0.2274, 0.7255, 0.8926], ["B", 0.3202, 0.4461, 0.5519], ["Ga", 0.3207, 0.2972, 0.9363], ["B", 0.0149, 0.2548, 0.7264], ["Ga", 0.7316, 0.9032, 0.6349], ["Ga", 0.8535, 0.8016, 0.2806], ["Ga", 0.4983, 0.9492, 0.5273], ["O", 0.9072, 0.8608, 0.7785], ["O", 0.1847, 0.5501, 0.8501]]}, "run_times": ["r²SCAN and HSE06 on the channel in our DFT code, 2 runs (3 to 12 atoms): 8 to 30 s each on 16 vCPUs (AMD EPYC, Intel Xeon).", "melt, quench and vibrations of the glass with PET-MAD, 6 runs (125 atoms): 2,158 to 3,386 s each on 4 vCPUs (AMD EPYC).", "r²SCAN relaxation of the glass in our DFT code, 6 runs (125 atoms): 205 to 811 s each on 16 vCPUs (AMD EPYC, Intel Xeon).", "levels of the glass in our DFT code, once with HSE06 and twice with dielectric-dependent PBE0, 6 runs (125 atoms): 286 to 542 s each on 16 vCPUs (AMD EPYC).", "melt and quench of the film with PET-MAD, 16 runs (157 atoms): 2,192 to 3,874 s each on 4 vCPUs (AMD EPYC).", "relaxation of the sheet on the film with PET-MAD and D3, 16 runs (193 atoms): 557 to 1,065 s each on 4 vCPUs (AMD EPYC).", "r²SCAN+rVV10 relaxation of the stack in our DFT code, 16 runs (193 atoms): 68 to 177 s each on 16 vCPUs (AMD EPYC, Intel Xeon)."]}